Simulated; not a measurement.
{"formula": "PtIrTe6", "space_group": "R-3", "property": "orbital make-up of the electronic states", "method": {"name": "r²SCAN+rVV10, with Löwdin's projections of the states", "program": "our DFT code", "known_error": "In our tests on 61 crystals, our DFT code and VASP agreed within 0.05 eV on a centre and 1 point on a share nine times in ten, but another choice of orbitals often changes a share by 10 to 60% of itself, and typically moves a centre by 0.1 eV, or by 0.3 for an early metal's d and 0.7 for a metal's p."}, "notes": ["Our DFT code projects the states on free atoms' orbitals, made orthogonal by Löwdin's method, and our own script averages over energy, so counts and shares are approximate.", "A shell's centre is the mean energy of the middle 80% of its filled states, over all its element's atoms, and its marks are the means around their 10% and 90% points. Its count includes its share of the bonds, so a formally empty shell has one too.", "Energies are from the Fermi level, and states are counted down to −12 eV, or −17 for Te 5s and Te 5p. A shell may have gaps between its marks, so its centre is a mean and needn't be a level. Weight in a distant band can pull a mark far out, and the centre too.", "Densities of states are of both spins, and are converged to about 5%, except beside narrow peaks and in dips. Those at the Fermi level are averaged over about 0.1 eV, so beside a steep edge they take in its tail.", "The rest of the states lies in shells that aren't named, such as most elements' outer s, or in no orbital, as between the atoms. Most metals' empty p shells aren't projected on, so their neighbours' counts and shares take in part of that weight.", "These states are calculated without spin–orbit coupling, which would split Ir 5d, Pt 5d and Te 5p."], "structure": {"cell": {"a": 6.579, "c": 16.162}, "sites": [["Pt", "3a", 0, 0, 0], ["Ir", "3b", 0, 0, 0.5], ["Te", "18f", 0.0055, 0.3029, 0.2499]], "relaxed_in": "r²SCAN+rVV10", "starting_structure": "a calculated one from the Alexandria database"}, "values": {"filled_shells": {"Pt 5d": {"electrons_per_atom": 8.8, "centre_eV": -4.37, "lower_mark_eV": -6.1, "upper_mark_eV": -2.6}, "Ir 5d": {"electrons_per_atom": 8.0, "centre_eV": -3.43, "lower_mark_eV": -5.8, "upper_mark_eV": -1.5}, "Te 5s": {"electrons_per_atom": 1.9, "centre_eV": -11.78, "lower_mark_eV": -13.3, "upper_mark_eV": -6.7}, "Te 5p": {"electrons_per_atom": 4.0, "centre_eV": -3.64, "lower_mark_eV": -6.7, "upper_mark_eV": -0.9}}, "states_at_the_fermi_level_per_eV_per_atom": 0.35, "mean_states_per_eV_per_atom_in_ranges_from_the_fermi_level": {"−1.5 to 0 eV": 0.47, "−0.3 to 0 eV": 0.38, "0 to 0.3 eV": 0.35, "0 to 1.5 eV": 0.56}, "shares_at_the_fermi_level_percent": {"Te 5p": 79, "Ir 5d": 9, "Pt 5d": 5, "Te 5s": 4, "the rest": 3}, "states_at_the_fermi_level_per_eV_per_atom_of_its_element": {"Pt 5d": 0.14, "Ir 5d": 0.25, "Te 5s": 0.021, "Te 5p": 0.37}}, "ground_state": {"method": "r²SCAN+rVV10", "program": "our DFT code", "energy_above_hull_meV_per_atom": 85, "magnetic_order": "none"}, "notes_on_the_results": {"notes": ["Within 1.5 eV of the Fermi level the density of states, per eV and atom and averaged over about 0.1 eV, is highest (0.86) at the lower end of that range. Within 1.5 eV of the Fermi level it is lowest (0.33) at −0.40 eV."]}, "run_times": {"this_property": ["Our DFT code, r²SCAN+rVV10 single point with density of states (8 atoms, 7×7×7 k-mesh, 12×12×12 k-mesh for the density of states): 28 s on 16 vCPUs (AMD EPYC)."]}}